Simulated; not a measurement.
{"formula": "K2TiO3", "space_group": "Cmcm", "property": "Seebeck coefficient against doping and temperature", "of": {"carriers": "electrons"}, "method": {"name": "Boltzmann equation at a constant relaxation time, on HSE06's bands with spin–orbit coupling, as our own script fitted them to its levels and r²SCAN's", "program": "The DFT code and BoltzTraP2 26.3.1", "known_error": "In our only tests with gaps over 1 eV in r²SCAN, on three oxides and TiCoSb, whose gaps reach 2.2 eV, it fell short of all 14 measured coefficients, typically by a third."}, "notes": ["BoltzTraP2 interpolated the bands from 131 k-points that symmetry leaves distinct, and misses further points near the edges by about 1 meV.", "Each mass is that of one parabolic band with as many electrons and the same conductivity or Seebeck coefficient.", "The values without an axis are for grains of all orientations side by side.", "While one sign of carrier conducts, the coefficient depends on how the relaxation time changes with energy, and not on its length. The second set of values has scattering in proportion to the density of states, which in doped crystals missed measurements by more, nearly always falling short, and sometimes had the wrong sign.", "Doping only moves the Fermi level in the static crystal's bands, which is crude at 10²¹ per cm³. Phonon drag and polarons are left out, and whether the crystal can be so doped or so heated isn't calculated.", "The remaining notes are on the crystal's structure and ground state.", "In a wide-gap oxide of Ti, V, Nb, Ta, Mo or W, the gap in r²SCAN is typically 0 to 15% below the measured edge of absorption, by our tests."], "values": {"net_doping_per_cm3": [1e+18, 1e+19, 1e+20, 1e+21], "seebeck_coefficient_microvolt_per_K": {"300 K": [-584, -387, -201, -80], "600 K": [-692, -494, -300, -129], "900 K": [-741, -543, -346, -158]}, "seebeck_coefficient_with_scattering_by_density_of_states_microvolt_per_K": {"300 K": [-517, -320, -138, -22], "600 K": [-620, -423, -230, -90], "900 K": [-690, -492, -298, -135]}, "seebeck_coefficient_by_axis_microvolt_per_K": {"a": {"300 K": [-567, -369, -180, -20], "600 K": [-639, -441, -244, -52], "900 K": [-675, -476, -278, -78]}, "b": {"300 K": [-571, -374, -185, -31], "600 K": [-646, -448, -251, -60], "900 K": [-680, -482, -284, -83]}, "c": {"300 K": [-593, -396, -212, -97], "600 K": [-711, -513, -319, -145], "900 K": [-759, -560, -363, -171]}}, "conductivity_over_relaxation_time_1e18_per_ohm_m_s": {"300 K": [0.016, 0.16, 1.5, 12], "600 K": [0.013, 0.13, 1.2, 10], "900 K": [0.011, 0.11, 1.1, 9.4]}, "conductivity_over_relaxation_time_by_axis_1e18_per_ohm_m_s": {"a": {"300 K": [0.011, 0.11, 1.1, 5.0], "600 K": [0.0069, 0.069, 0.64, 3.6], "900 K": [0.0044, 0.044, 0.42, 2.6]}, "b": {"300 K": [0.0058, 0.058, 0.54, 2.9], "600 K": [0.0037, 0.037, 0.35, 2.1], "900 K": [0.0024, 0.024, 0.23, 1.5]}, "c": {"300 K": [0.031, 0.31, 3.0, 27], "600 K": [0.028, 0.28, 2.7, 26], "900 K": [0.026, 0.26, 2.5, 24]}}, "fermi_level_above_the_conduction_band_bottom_eV": {"300 K": [-0.11, -0.05, 0.02, 0.14], "600 K": [-0.29, -0.17, -0.04, 0.12], "900 K": [-0.49, -0.31, -0.13, 0.08]}, "conductivity_mass_in_electron_masses": {"300 K": [1.8, 1.8, 1.8, 2.4], "600 K": [2.2, 2.2, 2.3, 2.7], "900 K": [2.6, 2.6, 2.7, 3.0]}, "seebeck_mass_in_electron_masses": {"300 K": [2.0, 2.0, 2.1, 2.8], "600 K": [2.3, 2.3, 2.4, 2.5], "900 K": [2.3, 2.3, 2.3, 2.2]}, "highest_power_factor_over_relaxation_time_1e10_W_per_m_K2_s": {"300 K": 7.5, "600 K": 18, "900 K": 24}, "doping_at_that_power_factor_per_cm3": {"300 K": 8e+20, "600 K": 7e+20, "900 K": 8e+20}, "seebeck_coefficient_at_that_power_factor_microvolt_per_K": {"300 K": -87, "600 K": -155, "900 K": -176}, "with_a_coefficient_of_at_least_100_microvolt_per_K": {"highest_power_factor_over_relaxation_time_1e10_W_per_m_K2_s": {"300 K": 7.5}, "doping_at_that_power_factor_per_cm3": {"300 K": 6e+20}, "seebeck_coefficient_at_that_power_factor_microvolt_per_K": {"300 K": -101}}, "gap_of_these_bands_eV": 5.19}, "structure": {"cell": {"a": 10.029, "b": 6.955, "c": 5.446}, "sites": [["K", "8g", 0.1624, 0.1482, 0.25], ["Ti", "4c", 0, 0.5852, 0.25], ["O", "4c", 0, 0.8379, 0.25], ["O", "8e", 0.3737, 0, 0]], "relaxed_in": "r²SCAN", "starting_structure": "a calculated one from the Materials Project"}, "ground_state": {"method": "r²SCAN", "program": "dft", "energy_above_hull_meV_per_atom": 0, "magnetic_order": "none"}, "notes_on_the_results": {"notes": ["The bands are r²SCAN's, corrected by a fit to HSE06's own levels at 39 k-points. Near the edges the fit misses a point that is left out of it by about 2 meV, on average.", "The bands have a gap of 5.19 eV, against a gap of 3.98 eV in r²SCAN with spin–orbit coupling.", "Within 0.3 eV of their bottom, the conduction bands have minima at the zone-boundary point k = (1, 0, 0) (one valley) and at Γ (one valley, 0.14 eV higher). Here k is in the reciprocal axes of the conventional cell. Valleys with a barrier of under 15 meV between them count as one.", "The highest power factor is sought among the dopings of 10¹⁷ to 10²¹ per cm³ that give the coefficient the carriers' own sign, and leave the Fermi level within 0.5 eV of the gap. At 300 K its coefficient is under 100 μV/K in size, so the carriers' own conduction of heat would leave a poor thermoelectric."]}, "run_times": {"this_property": ["r²SCAN+SOC single point with band energies, 4 runs (12 atoms, 75 k-points): from 9 s (bands at 8 k-points) to 23 s (bands at 110 k-points) on 16 vCPUs, summing to 56 s.", "Gaussian-process model of a hybrid's correction to the bands, 3 runs: 1 to 2 s each on 4 vCPUs (AMD EPYC), summing to 5 s.", "HSE06+SOC single point with band energies, 2 runs (12 atoms, 3×3×3 k-mesh, light settings): 53 s (bands at 18 k-points) and 56 s (bands at 13 k-points) on 16 vCPUs (AMD EPYC).", "BoltzTraP2, band interpolation and Boltzmann transport (12 atoms, 11 bands, 131 irreducible k-points): 6 s on 4 vCPUs (AMD EPYC).", "BoltzTraP2, band interpolation and search for valleys (12 atoms, 11 bands, 131 irreducible k-points): 2 s on 4 vCPUs (AMD EPYC).", "Together these used 45 vCPU-minutes."]}}